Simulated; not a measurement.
{"property": "migration barrier, by several methods", "host": "CdTe", "host_structure": "zinc-blende", "defect": "interstitial F", "charge": -1, "unpaired_electrons": 0, "definition": "The highest point of the lowest path that was found on which the guest can travel without end in at least one direction, counted from the defect's lowest form (a form is a relaxed local minimum), at a fixed charge and spin. As for diffusion in equilibrium, the path needn't pass through that form, though a guest that starts there has to get out of it first. The guest may take a host atom's site while that atom stays beside it (within 3.3 Å for the lowest form, unless the path has a lower one, and about 4.7 Å on the way, or 0.3 Å more in the larger cell). It leaves out the energy to form the defect, and any trapping at others. That path is r²SCAN's, for travel in all three dimensions. A rough first look in r²SCAN tried the charges +1 and −1. This one was taken as the lowest of those over part of the gap. It needn't be the stable one at a given Fermi level.", "in_every_method": "The structures are r²SCAN's, in fixed supercells on the host's r²SCAN lattice, and the other methods' values are at those. A method shares the doubts of those that it builds on. There is no zero-point, thermal or spin–orbit term, and the two functionals have no added dispersion term. The values are for supercells with no spin polarisation, and a state with opposite moments on two parts of the defect can be lower. A charged cell has a uniform background, and no correction, which would nearly cancel in a barrier.", "check_against_measurements": "Only the two functionals were set against measurements of anything like this defect. The search can miss a lower form or path, which no later method would mend, and a measured barrier can include trapping or be along a harder direction.", "methods": [{"method": "r²SCAN", "program": "dft", "how": "Plane-wave PAW DFT, on the host's r²SCAN lattice, with the supercell fixed and all atoms free. Forms were relaxed from many starts and joined by climbing-image elastic bands, in r²SCAN at 420 eV, in 64 sites with 2×2×2 k-points. The search then went on from its low forms and hops in 128 sites with one mean-value k-point. In all it took 37 relaxations and 7 bands in r²SCAN. r²SCAN's barrier is from single points on the deciding structures, at 520 eV with 2×2×2 k-points. Those runs were made earlier, and aren't among the times below.", "known_error": "It missed 10 loosely measured barriers of interstitials, most in nitrides, by 0.43 eV on average (at worst 1.15 too low).", "barrier_eV": 0.98}, {"method": "HSE06", "program": "dft", "how": "r²SCAN's value, plus the change from r²SCAN to HSE06 in self-consistent single points, in 64 sites at 520 eV with 2×2×2 k-points.", "known_error": "With its own structures it did about as well as r²SCAN on those.", "barrier_eV": 0.9}, {"method": "RPA+ on r²SCAN's orbitals", "program": "dft", "how": "r²SCAN's value, plus the change from r²SCAN to exact exchange with random-phase correlation and a local short-range correction, evaluated once on r²SCAN's orbitals. That is for the whole cell of 64 sites at 500 eV, without the cores' correlation, at the one k-point (½, ½, 0).", "known_error": "It wasn't checked on this sort of defect, and was no nearer than r²SCAN to other guests' measured barriers. Another k-point moved its change by up to 0.24 eV in a test with a small gap, and by 0.03 or less in four others.", "barrier_eV": 0.97, "each_run_with_its_scf": ["72.3 minutes on 32 vCPUs, with 42 GiB", "71.4 minutes on 32 vCPUs, with 42 GiB"]}, {"method": "RPA+ on HSE06's orbitals", "program": "dft", "how": "HSE06's value, plus the change from HSE06 to exact exchange with random-phase correlation and a local short-range correction, evaluated once on HSE06's orbitals. That is for the whole cell of 64 sites at 500 eV, without the cores' correlation, at the one k-point (½, ½, 0).", "known_error": "It wasn't checked on this sort of defect, and was no nearer than r²SCAN to other guests' measured barriers. Other k-points moved its change by up to 0.05 eV in five hops in Si and Ge.", "barrier_eV": 0.97, "each_run_with_its_scf": ["95.3 minutes on 60 vCPUs, with 51 GiB", "41.8 minutes on 60 vCPUs, with 51 GiB"]}, {"method": "CCSD(T) embedded in RPA+", "program": "dft", "how": "The value in RPA+ on HSE06's orbitals, plus the change when coupled cluster with singles, doubles and perturbative triples replaces it for 80 electrons on and around 1 F and 4 Cd, in the same cell and at the same k-point. It keeps about 8 to 11 virtual natural orbitals for each occupied one, with an MP2 correction for more. The rest of the crystal stays in RPA+.", "known_error": "It wasn't checked on this sort of defect, and was no nearer than r²SCAN to other guests' measured barriers. A larger region or more virtual orbitals moved it by up to 0.03 eV in five simple closed-shell hops.", "barrier_eV": 1.0, "each_run_with_its_scf_and_rpa": ["179.6 minutes on 60 vCPUs, with 83 GiB", "221.2 minutes on 60 vCPUs, with 87 GiB"]}], "warnings_in_those_runs": {"correlation_precision": "With these settings, the correlated method runs partly below double precision."}, "structures": {"about": "r²SCAN's places in the smaller cell, in Å, of the atoms near the change, at the minimum and then at the saddle, where like atoms are paired by nearness. The saddle needn't lie beside the minimum, so the arrows needn't show a single hop, and an atom's periodic image may be nearer to the guest than the place that is shown. A star marks CCSD(T)'s region.", "unit_cell_ang": [[6.557, 0.0, 0.0], [0.0, 6.557, 0.0], [0.0, 0.0, 6.557]], "supercell_ang": [[0.0, 0.0, 13.115], [13.115, 0.0, 0.0], [0.0, 13.115, 0.0]], "atoms": ["F* 0.00 0.00 0.00 → 1.63 1.08 1.65", "Cd* 1.41 -1.41 1.41 → 1.63 -1.15 1.64", "Cd* -1.42 1.42 1.42 → -1.51 1.58 1.71", "Cd* 1.43 1.43 -1.44 → 1.71 1.58 -1.52", "Cd* -1.44 -1.44 -1.44 → -1.63 -1.64 -1.63", "Te 0.00 0.00 3.41 → -0.26 -0.15 3.53", "Te 3.41 0.01 -0.01 → 3.52 -0.14 -0.25", "Te 0.00 3.41 0.00 → 0.00 3.25 0.00", "Te 3.28 3.28 3.28 → 3.27 3.25 3.27", "Cd 1.66 1.66 4.96 → 1.56 1.58 4.79", "Cd 4.97 1.66 1.66 → 4.80 1.58 1.56"]}, "run_times": ["r²SCAN single point, in the DFT code, 2 runs (65 atoms): 57 to 66 s each on 16 vCPUs (AMD EPYC).", "HSE06 single point, in the DFT code, 2 runs (65 atoms): 400 to 452 s each on 16 vCPUs (AMD EPYC).", "RPA+ single point on r²SCAN's orbitals, in the DFT code, 2 runs (65 atoms): 4,285 to 4,339 s each on 32 vCPUs (AMD EPYC).", "RPA+ single point on HSE06's orbitals, in the DFT code, 2 runs (65 atoms): 2,511 to 5,722 s each on 60 vCPUs (AMD EPYC, Intel Xeon).", "CCSD(T) within RPA+ single point on HSE06's orbitals, in the DFT code, 2 runs (65 atoms): 10,775 to 13,273 s each on 60 vCPUs (Intel Xeon)."]}